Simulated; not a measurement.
{"formula": "MgHfZr2", "space_group": "R-3m", "property": "orbital make-up of the electronic states", "method": {"name": "r²SCAN, with Löwdin's projections of the states", "program": "our DFT code", "known_error": "In our tests on 61 crystals, our DFT code and VASP agreed within 0.05 eV on a centre and 1 point on a share nine times in ten, but another choice of orbitals often changes a share by 10 to 60% of itself, and typically moves a centre by 0.1 eV, or by 0.3 for an early metal's d and 0.7 for a metal's p."}, "notes": ["Our DFT code projects the states on free atoms' orbitals, made orthogonal by Löwdin's method, and our own script averages over energy, so counts and shares are approximate.", "A shell's centre is the mean energy of the middle 80% of its filled states, over all its element's atoms, and its marks are the means around their 10% and 90% points. Its count includes its share of the bonds, so a formally empty shell has one too.", "Energies are from the Fermi level, and states are counted down to −17 eV. A shell may have gaps between its marks, so its centre is a mean and needn't be a level. Weight in a distant band can pull a mark far out, and the centre too.", "Densities of states are of both spins, and are converged to about 5%, except beside narrow peaks and in dips. Those at the Fermi level are averaged over about 0.1 eV, so beside a steep edge they take in its tail.", "The rest of the states lies in shells that aren't named, such as most elements' outer s, or in no orbital, as between the atoms. Most metals' empty p shells aren't projected on, so their neighbours' counts and shares take in part of that weight.", "These states are calculated without spin–orbit coupling, which would split Hf 5d."], "structure": {"cell": {"a": 3.195, "c": 31.375}, "sites": [["Mg", "3a", 0, 0, 0], ["Hf", "3b", 0, 0, 0.5], ["Zr", "6c", 0, 0, 0.2474]], "relaxed_in": "r²SCAN", "starting_structure": "a calculated one from the Alexandria database"}, "values": {"filled_shells": {"Hf 5d": {"electrons_per_atom": 3.0, "centre_eV": -1.5, "lower_mark_eV": -2.9, "upper_mark_eV": -0.3}, "Zr 4d": {"electrons_per_atom": 3.2, "centre_eV": -1.35, "lower_mark_eV": -2.9, "upper_mark_eV": -0.3}}, "states_at_the_fermi_level_per_eV_per_atom": 1.05, "mean_states_per_eV_per_atom_in_ranges_from_the_fermi_level": {"−1.5 to 0 eV": 1.05, "−0.3 to 0 eV": 1.15, "0 to 0.3 eV": 1.02, "0 to 1.5 eV": 1.07}, "shares_at_the_fermi_level_percent": {"Zr 4d": 58, "Hf 5d": 21, "the rest": 21}, "states_at_the_fermi_level_per_eV_per_atom_of_its_element": {"Hf 5d": 0.87, "Zr 4d": 1.23}}, "ground_state": {"method": "r²SCAN", "program": "our DFT code", "energy_above_hull_meV_per_atom": 82, "magnetic_order": "none"}, "notes_on_the_results": {"notes": ["Within 1.5 eV of the Fermi level the density of states, per eV and atom and averaged over about 0.1 eV, is highest (1.63) at +1.45 eV. Within 1.5 eV of the Fermi level it is lowest (0.79) at −0.95 eV."]}, "run_times": {"this_property": ["Our DFT code, r²SCAN single point with density of states (4 atoms, 13×13×13 k-mesh, 24×24×24 k-mesh for the density of states): 28 s on 16 vCPUs (Intel Xeon)."]}}